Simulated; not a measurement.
{"formula": "NpPuTe6", "space_group": "Amm2", "property": "magnetic ground state among collinear orders", "method": {"name": "r²SCAN+rVV10", "program": "dft", "known_error": "On compounds of Ce, Yb and the actinides in our tests, it told rightly whether a magnet has a net moment or is an antiferromagnet in 29 of 41, and gave moments to 30 of 43 that have no magnetic order."}, "notes": ["The moments are spins alone, and a site's is that within a sphere whose radius is about 0.4 of its atom's shortest bond.", "A label such as Te1 counts that element's sites, in the structure's order.", "The values with spin–orbit coupling rest on a further run, with no atom moved and the spins started along c. All the others leave it out. A small change in an actinide's spin doesn't show that the coupling matters little.", "The polarisation is averaged over about 0.1 eV.", "A partly filled 5f shell has several states in r²SCAN, and a calculation can end in one that is up to 0.1 eV per atom above the lowest, with another gap and another ranking of the magnetic orders. In our tests, r²SCAN's volumes for metals with moments on uranium, plutonium or americium ran from 6% too small to 15% too large.", "The moments on neptunium and plutonium are the spins alone, without the orbital moment, which opposes the spin and is usually as large or larger. The real moments on neptunium and plutonium, and their order, may be quite different, and in many such metals they vanish. With five 5f electrons plutonium's real moment is about 1 μB at most, and with six it is zero, so a larger spin here doesn't mean a larger real moment.", "DFT can miss strong correlation in the 5f bands of neptunium and plutonium, so the real states at the Fermi level may be quite different.", "r²SCAN+rVV10 can give a metal moments that are too large, or that the real one lacks, and can choose the wrong order."], "caution": "Some of these results are doubtful; see the notes after them.", "values": {"magnetic_order": "ferromagnetic", "kind_of_order_is_decided_in_this_method": false, "net_moment_μB_per_formula_unit": 8.71, "magnetisation_T": 0.41, "site_moments_μB": {"Np": 3.8, "Pu": 4.94, "Te1": -0.06, "Te2": -0.04, "Te3": -0.13, "Te4": -0.03, "Te5": -0.1, "Te6": -0.06}, "spin_polarisation_at_fermi_level_percent": 37, "with_spin_orbit": {"sizes_of_spin_moments_μB": {"Np": 3.65, "Pu": 4.76}, "net_spin_moment_μB_per_formula_unit": 8.42}, "without_it_on_the_same_k_points": {"sizes_of_spin_moments_μB": {"Np": 3.8, "Pu": 4.95}, "net_spin_moment_μB_per_formula_unit": 8.81}, "list_of_orders": [{"order": "spins opposed in none of the Np–Np pairs at 4.35 Å, all of the Np–Pu pairs at 5.18 Å, none of the Np–Np pairs at 6.17 Å, none of the Pu–Pu pairs at 6.17 Å and none of the Np–Pu pairs at 8.99 Å", "energy_meV_per_magnetic_atom": -142}, {"order": "spins opposed in none of the Np–Np pairs at 4.35 Å, none of the Np–Pu pairs at 5.18 Å, none of the Np–Np pairs at 6.17 Å, none of the Pu–Pu pairs at 6.17 Å and all of the Np–Pu pairs at 8.99 Å", "energy_meV_per_magnetic_atom": -124}, {"order": "spins opposed in all of the Np–Np pairs at 4.35 Å, half of the Np–Pu pairs at 5.18 Å, all of the Np–Np pairs at 6.17 Å, all of the Pu–Pu pairs at 6.17 Å and all of the Np–Pu pairs at 8.99 Å", "energy_meV_per_magnetic_atom": -107}, {"order": "Np opposed to Pu (spins opposed in none of the Np–Np pairs at 4.35 Å, all of the Np–Pu pairs at 5.18 Å, none of the Np–Np pairs at 6.17 Å, none of the Pu–Pu pairs at 6.17 Å and all of the Np–Pu pairs at 8.99 Å)", "energy_meV_per_magnetic_atom": -78}, {"order": "parallel spins", "energy_meV_per_magnetic_atom": 0}]}, "structure": {"cell": {"a": 4.347, "b": 4.38, "c": 25.748}, "sites": [["Np", "2a", 0, 0, 0], ["Pu", "2b", 0.5, 0, 0.3393], ["Te", "2a", 0, 0, 0.2418], ["Te", "2a", 0, 0, 0.5965], ["Te", "2a", 0, 0, 0.8725], ["Te", "2b", 0.5, 0, 0.0977], ["Te", "2b", 0.5, 0, 0.465], ["Te", "2b", 0.5, 0, 0.7421]], "relaxed_in": "r²SCAN+rVV10", "starting_structure": "a calculated one from the Alexandria database"}, "ground_state": {"method": "r²SCAN+rVV10", "program": "dft", "energy_above_hull_meV_per_atom": 0}, "notes_on_the_results": {"notes": ["By their coarse meshes of k-points, the list's energies can be several meV off.", "The magnetic order is undecided, since the runs disagree on how the lowest states rank. One of them has a net moment of 1.0 μB per formula unit, and the values are for another. The pairs that Te bridges at over 140° are Np–Te–Np at 6.17 Å (147°); and Pu–Te–Pu at 6.17 Å (149°).", "This is the lowest state found from 11 collinear starts. The list's distances and energies, per Np or Pu atom, are from rougher runs with fewer k-points, on the structure relaxed from parallel spins. With the two compared states relaxed and with the full k-points, the best other state lies 15.5 meV per Np or Pu atom higher. The list leaves out further states, from −105 up.", "The rougher runs and the final ones disagree by far more than their k-points explain, so they probably reached different fillings of the orbitals. So the differences from parallel spins in the list aren't couplings of the spins, and the order is in doubt.", "Spin–orbit coupling takes the ground state's density of states at the Fermi level from 0.29 to 0.22 per eV per atom."]}}